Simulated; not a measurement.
{"formula": "Cs3AcTa2O8", "space_group": "P-3m1", "property": "band gap", "method": {"name": "HSE06, without phonons or spin–orbit coupling, but for the values that name the coupling", "program": "dft"}, "notes": ["The change that spin–orbit coupling makes to the gap is from HSE06 made self-consistent with it."], "structure": {"cell": {"a": 6.542, "c": 8.451}, "sites": [["Cs", "1a", 0, 0, 0], ["Cs", "2d", "1/3", "2/3", 0.2954], ["Ac", "1b", 0, 0, 0.5], ["Ta", "2d", "1/3", "2/3", 0.7508], ["O", "2d", "1/3", "2/3", 0.9642], ["O", "6i", 0.1777, 0.8223, 0.676]], "relaxed_in": "r²SCAN", "starting_structure": "a calculated one from the Alexandria database"}, "values": {"band_gap_eV": 5.79, "gap_type": "indirect", "valence_top_at": "M", "conduction_bottom_at": "Γ", "least_direct_gap_eV": 5.84, "least_direct_gap_at": "Γ", "band_gap_with_spin_orbit_eV": 5.79, "gap_type_with_spin_orbit": "indirect, but nearly direct", "least_direct_gap_with_spin_orbit_eV": 5.82}, "ground_state": {"method": "r²SCAN", "program": "dft", "energy_above_hull_meV_per_atom": 25, "band_gap_eV": 4.95, "band_gap_with_spin_orbit_eV": 4.95, "magnetic_order": "none"}, "notes_on_the_results": {"on_the_method": {"known_error": "In our tests on 35 oxides of early transition metals to which it gave over 4 eV, HSE06's gap was always wider than the measured one, mostly an edge of absorption, by 1.0 eV on average."}}, "run_times": {"this_property": ["HSE06 single point with band energies, 2 runs (14 atoms, 18 k-points): 9 s (bands at 1 k-point) and 19 s (bands at 2 k-points) on 16 vCPUs.", "HSE06+SOC single point with band energies (14 atoms, 18 k-points, bands at 1 k-point): 3.5 min on 32 vCPUs (Intel Xeon).", "Together these used 2.0 vCPU-hours."]}}